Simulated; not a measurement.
{"formula": "CsAg2ReBr8", "space_group": "P-1", "property": "relaxed structure and formation energy", "method": {"name": "r²SCAN+rVV10", "program": "dft"}, "notes": ["The values with spin–orbit coupling rest on a further run, with no atom moved and the spins started along c. All the others leave it out.", "The hull is built from a list of measured and predicted phases of these elements, in the same method. Most of those were relaxed by a learned potential and then loosely by DFT, which in a few left the potential's cell as it was.", "In our tests the cohesive energies of 22 transition metals missed by 0.4 eV per atom on average, and a compound carries its elements' errors in proportion.", "The states at the Fermi level are averaged over about 0.1 eV.", "A label such as Br1 counts that element's sites, in the structure's order.", "The formation energy is relative to bcc Cs, fcc Ag, hcp Re and solid Br₂.", "Our list of phases has no other structure of this formula, so none was compared.", "Without a U, r²SCAN+rVV10 can turn an insulating oxide or halide with moments into a metal.", "The magnetic orders were compared without spin–orbit coupling, which is strong on Re, and can change which is lowest.", "r²SCAN+rVV10 can give a metal moments that are too large, or that the real one lacks, and can choose the wrong order."], "caution": "Some of these results are doubtful; see the notes after them.", "structure": {"cell": {"a": 6.774, "b": 6.704, "c": 8.189, "alpha": 78.69, "beta": 85.37, "gamma": 88.44}, "sites": [["Cs", "1a", 0, 0, 0], ["Ag", "2i", 0.4763, 0.5055, 0.767], ["Re", "1g", 0, 0.5, 0.5], ["Br", "2i", 0.0252, 0.551, 0.7919], ["Br", "2i", 0.1877, 0.8198, 0.3966], ["Br", "2i", 0.3196, 0.2961, 0.5223], ["Br", "2i", 0.4885, 0.2217, 0.0404]], "relaxed_in": "r²SCAN+rVV10", "before_relaxation": {"source": "a calculated one from the Alexandria database", "space_group": "P-1", "cell": {"a": 6.793, "b": 7.341, "c": 8.932, "alpha": 77.99, "beta": 83.9, "gamma": 87.91}, "sites": [["Cs", "1a", 0, 0, 0], ["Ag", "2i", 0.4922, 0.5153, 0.8026], ["Re", "1g", 0, 0.5, 0.5], ["Br", "2i", 0.0753, 0.5186, 0.7687], ["Br", "2i", 0.1729, 0.7999, 0.3959], ["Br", "2i", 0.3195, 0.3198, 0.4654], ["Br", "2i", 0.4879, 0.2207, 0.0269]]}}, "values": {"formation_energy_eV_per_atom": -0.669, "energy_above_hull_meV_per_atom": 52, "cohesive_energy_eV_per_atom": 2.92, "band_gap_eV": 0.0, "states_at_fermi_level_per_eV_per_atom": 0.35, "unenhanced_sommerfeld_coefficient_mJ_per_K2_per_mol_of_atoms": 0.83, "density_g_per_cm3": 5.36, "volume_Å3_per_atom": 30.29, "magnetic_order": "ferromagnetic", "kind_of_order_is_decided_in_this_method": false, "net_moment_μB_per_formula_unit": 2.74, "formation_energy_with_spin_orbit_eV_per_atom": -0.661, "band_gap_with_spin_orbit_eV": 0.0, "states_at_fermi_level_with_spin_orbit_per_eV_per_atom": 0.38, "dimensions_of_bonding": 3, "is_polar": false, "nearest_neighbours_Å": {"Re–Br": 2.49, "Ag–Br": 2.64, "Cs–Br": 3.56}, "neighbours": {"Cs": "12 Br (10 at 3.56 to 3.75 and 2 at 4.44 Å)", "Ag": "6 Br (5 at 2.64 to 3.06 and 1 at 3.48 Å) [1 more Br at 3.76 Å]", "Re": "6 Br (2 at 2.49, 2 at 2.50 and 2 at 2.53 Å) [ReBr₆ octahedron]", "Br1": "1 Re at 2.50 Å, 1 Ag at 3.06 Å (Re–Br–Ag 93°) and 2 Cs at 3.73 and 3.75 Å", "Br2": "1 Re at 2.49 Å, 1 Ag at 3.48 Å and 1 Cs at 3.56 Å", "Br3": "1 Re at 2.53 Å, 2 Ag at 2.76 and 2.94 Å and 1 Cs at 4.44 Å", "Br4": "2 Ag at 2.64 and 2.67 Å (93° apart) and 2 Cs at 3.73 and 3.75 Å"}, "shortest_distances_of_other_pairs_Å": {"Ag–Ag": 3.84}, "lowest_mixture_of_other_formulas": [{"formula": "Cs2ReBr6", "space_group": "Fm-3m", "share_of_atoms": 0.375, "formation_energy_eV_per_atom": -1.277, "structure_is_by_analogy": true}, {"formula": "ReBr5", "space_group": "P-1", "share_of_atoms": 0.25, "formation_energy_eV_per_atom": -0.356, "structure_is_from": "OQMD"}, {"formula": "Ag5Br6", "space_group": "C2/m", "share_of_atoms": 0.229, "formation_energy_eV_per_atom": -0.418, "structure_is_from": "Alexandria"}, {"formula": "Ag3Br4", "space_group": "C2/m", "share_of_atoms": 0.146, "formation_energy_eV_per_atom": -0.397, "structure_is_by_analogy": true}], "energy_above_that_mixture_meV_per_atom": 52}, "notes_on_the_results": {"notes": ["DFT reaches this structure both by itself and after a learned potential has taken the relaxation's first steps. No distortion of lower symmetry was looked for, except any that an order of spins or orbitals brings, so the crystal may be unstable against one.", "Another state ties with parallel spins, which are shown by convention.", "The crystal's relaxation moved far from the starting structure.", "Through its 6 Br, Ag shares edges with 2 Ag and 2 Re. Through its 6 Br, Re shares edges with 4 Ag. That count leaves out Cs.", "The magnetic order is undecided, since the lowest states are too close to rank with confidence.", "Its Fermi level lies about 0.3 eV below a gap of about 0.9 eV, with 1 hole between them for every 12 atoms."], "on_the_method": {"known_error": "On compounds with a large volume per atom in our tests, it missed measured formation enthalpies by 0.06 eV per atom and volumes by 1.7% on average. Its competing phases and elements may have used any of our builds. Put on one zero, their energies agreed within 0.13 meV per atom in nine of ten, but about one magnetic run in fifty ended in another state."}}, "run_times": {"relaxation_and_ground_state": ["The learned potential PET-MAD, first guess at the structure, which DFT may not use (12 atoms): 13 s on 4 vCPUs (AMD EPYC).", "r²SCAN+rVV10 single point, 28 runs: from 8 s (12 atoms, 24 k-points, spin-polarised) to 76 s (24 atoms, 120 k-points, spin-polarised) on 16 vCPUs, summing to 10 min.", "r²SCAN+rVV10 relaxation, 4 runs (12 atoms, spin-polarised): from 22 s (48 k-points, 2 steps) to 1.8 min (120 k-points, 12 steps) on 16 vCPUs (Intel Xeon), summing to 3.0 min.", "r²SCAN+rVV10 single point with band energies, 3 runs (12 atoms, 240 k-points, spin-polarised): from 62 s (bands at 24 k-points) to 94 s (bands at 328 k-points) on 16 vCPUs, summing to 3.9 min.", "r²SCAN+rVV10 single point with density of states (12 atoms, 54 k-points, 432-point k-mesh for the density of states, spin-polarised): 18 s on 16 vCPUs (AMD EPYC).", "r²SCAN+rVV10+SOC single point with density of states (12 atoms, 54 k-points, 432-point k-mesh for the density of states): 2.5 min on 16 vCPUs (Intel Xeon).", "Together these used 5.2 vCPU-hours."]}}